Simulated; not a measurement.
{"molecule": "GaCl(OH)2", "what": "The cross section and rate for the ionisation of chlorodihydroxogallium by electrons, with its polarisability, in the gas", "formula": "H2ClGaO2", "ligands": {"OH": "hydroxo"}, "about": "Each species is calculated as one molecule in vacuum, in its lowest form found. Molecules are chosen to fill series, and some have never been made.", "series": ["The ions of MCl(OH)2, in the gas", "The ions of Ga(OH)2X, in the gas", "The ions of GaClX2, in the gas", "The ions of GaCl₃₋ₙ(OH)ₙ, in the gas", "The ions of GaCl(OH)ₙ, in the gas"], "method": {"structure": "The lowest form found of the neutral, a singlet, from starts that the learned potential OrbMol-v2 proposed. It was relaxed in ωB97X-D3(BJ), in PySCF.", "cross_section": "The binary-encounter-Bethe (BEB) model of Kim and Rudd (Phys. Rev. A 50, 3954), a formula with no fitted constant, on the binding and kinetic energies of Hartree–Fock orbitals from PySCF 2.15.1. Those are in def2-TZVP. The level with the largest share (100%) of the orbital that ωB97X-D3(BJ)'s ion lacks is moved to ωB97M-V's vertical ionisation energy, as is any that lies above that, and the others keep Hartree–Fock's energies, which are often too deep. The rates depend strongly on those levels, so they're rougher than the peak. It's the total over all the ions that a collision gives, but leaves out excitation followed by autoionisation. Orbitals of like energies are listed together. Atoms beyond Ne have that basis uncontracted, and SBKJC core potentials, after Huo and Kim (Chem. Phys. Lett. 319, 576). Ionisation from those cores is left out.", "on_G₀W₀'s_levels": "The same sum, on ωB97X-D3(BJ)'s orbitals in that basis, with their binding energies from PySCF's G₀W₀ (density-fitted, by analytic continuation), and with no level moved. Each estimates a band of the photoelectron spectrum, without spin–orbit coupling, though beyond about 20 eV a real band often breaks up into satellites. Levels that DFT puts deeper than 40 eV only keep DFT's energies, and are marked so. A level's make-up is Löwdin's, in the free atoms' orbitals.", "dipole_and_polarisability": "ωB97M-V without its VV10 term, in PySCF, with all electrons in x2c-TZVPPall and diffuse functions. The polarisability is the electronic part alone, from the dipole in small static fields."}, "checks_against_measurements": ["On 13 measured peak cross sections of main-group molecules (etchants, CO2 and halides of Si, Ga, Ge and Sn), BEB on Hartree–Fock's levels is off by a mean of 1.54 Å² (20.6%), and it misses the limits that were set beforehand (20% in values, 50% in their differences, and 85% of those with the right sign). Its mean signed error is -9.8%, and its largest is 3.71 Å². Its differences between related molecules are 38% off, and 10 of the 11 that are clearly not zero have the right sign. On those 13, BEB on G₀W₀'s levels is off by 22.7%, and misses the limits too. On 7 more (alcohols, oxides of nitrogen and C2H2), which are too few to judge, the two are off by 12.5% and 20.6%, or 16.1% and 19.5% with a rough value for SiMe4.", "The rates, and the cross sections away from the peak, aren't checked.", "On 240 measured photoelectron bands up to 20 eV, of 50 small closed-shell molecules with no metal (matched in order), G₀W₀ is off by a mean of 0.24 eV (1.6%) and at most 1.0 eV, which passes the limit of 3% that was set beforehand. On 58 measured first bands of closed shells, many with heavy atoms, G₀W₀ is off by a mean of 0.15 eV (1.3%) and at most 0.5 eV, which passes the limit of 3% that was set beforehand. Radicals' aren't checked.", "On 16 measured polarisabilities (of hydrides, halides, three metallocenes and OsO4), ωB97M-V is off by a mean of 0.31 Å³ (3.6%), which passes the limit of 6% that was set beforehand, as do its trends. It had no case like this one, so this counts as unchecked."], "vertical_ionisation_energy_eV": {"ωB97M-V": 11.91, "PBE0-D3(BJ)": 11.42, "r²SCAN-D4": 11.05, "B2GP-PLYP-D3(BJ)": 11.9, "CCSD(T)": 12.08}, "Hartree–Fock_orbitals_[binding_eV,kinetic_eV,electrons]": [[12.8, 30.3, 2], [13.0, 27.3, 2], [13.5, 50.2, 2], [13.7, 62.8, 2, "moved to the ionisation energy"], [14.3, 52.8, 2], [14.8, 54.3, 2], [16.2, 40.3, 2], [17.6, 62.1, 2], [19.2, 48.3, 2], [29.4, 34.8, 2], [32.9, 313.0, 4], [33.5, 345.3, 6], [36.4, 106.4, 4], [124.5, 166.6, 6], [180.4, 88.5, 2], [559.6, 794.5, 4]], "BEB_cross_section_Å²": {"12 eV": 0.00454, "15 eV": 0.61, "20 eV": 2.42, "30 eV": 5.2, "50 eV": 7.81, "70 eV": 8.65, "100 eV": 8.77, "200 eV": 7.47, "500 eV": 4.75, "1000 eV": 3.01}, "its_peak": {"eV": 88, "Å²": 8.81}, "BEB_rate_coefficient_for_Maxwellian_electrons_m³_per_s": {"kT = 2 eV": {"value": 8.2e-17, "with_the_methods'_highest_and_lowest_ionisation_energies": [8e-17, 9.8e-17]}, "kT = 3 eV": {"value": 9.6e-16, "with_the_methods'_highest_and_lowest_ionisation_energies": [9.5e-16, 1.1e-15]}, "kT = 5 eV": {"value": 8.2e-15, "with_the_methods'_highest_and_lowest_ionisation_energies": [8.1e-15, 8.7e-15]}, "kT = 10 eV": {"value": 5.1e-14, "with_the_methods'_highest_and_lowest_ionisation_energies": [5e-14, 5.2e-14]}}, "on_G₀W₀'s_levels": {"G₀W₀_levels_[binding_eV,kinetic_eV,electrons,make-up]": [[12.1, 36.6, 4, "74% Cl 3p, 25% O 2p"], [12.1, 65.6, 2, "99% O 2p"], [12.5, 58.8, 2, "57% O 2p, 37% Cl 3p"], [13.0, 44.3, 2, "60% O 2p, 24% Cl 3p"], [13.5, 50.6, 2, "70% O 2p"], [15.1, 37.2, 2, "42% Cl 3p, 30% O 2p"], [16.4, 69.7, 2, "72% O 2p"], [18.1, 49.1, 2, "65% O 2p"], [25.2, 138.1, 2, "56% Cl 3s, 33% Ga 3d"], [27.6, 339.6, 8, "94% Ga 3d"], [27.7, 241.2, 2, "69% Ga 3d, 25% Cl 3s"], [31.3, 86.3, 4, "69% O 2s"], [106.5, 165.5, 6, "100% Ga 3p", "DFT's"], [157.3, 87.8, 2, "99% Ga 3s", "DFT's"], [523.2, 793.9, 4, "100% O 1s", "DFT's"]], "BEB_cross_section_Å²": {"15 eV": 0.937, "20 eV": 3.0, "30 eV": 5.96, "50 eV": 8.75, "70 eV": 9.6, "100 eV": 9.7, "200 eV": 8.27, "500 eV": 5.27, "1000 eV": 3.34}, "its_peak": {"eV": 87, "Å²": 9.75}, "BEB_rate_coefficient_for_Maxwellian_electrons_m³_per_s": {"kT = 2 eV": 1.2e-16, "kT = 3 eV": 1.3e-15, "kT = 5 eV": 1e-14, "kT = 10 eV": 5.9e-14}, "agreement": "Its first level, at 12.05 eV, is 1% above ωB97M-V's vertical ionisation energy without its spin–orbit shift. Its peak is 11% above that on Hartree–Fock's levels, and its rate at kT = 3 eV is 33% above theirs."}, "in_ωB97M-V": {"dipole_moment_D": 1.16, "mean_polarisability_Å³": 7.27}, "atoms_in_ωB97X-D3(BJ)_Å": "Ga 0.000 0.000 0.000; Cl 0.926 -0.418 -1.876; O 0.536 -0.827 1.466; H 1.253 -1.449 1.312; O -1.313 1.177 0.108; H -1.535 1.580 -0.735", "run_times": ["ωB97X-D3(BJ) relaxations of a neutral species, with its vibrations, and its single points in four functionals and with spin–orbit coupling, and its ions at that structure, its Hartree–Fock orbitals and its dipole in small fields, in PySCF (6 atoms): 298 s on 4 vCPUs (AMD EPYC).", "ωB97X-D3(BJ) single points of a neutral and its cation, with the neutral's Hartree–Fock orbitals and G0W0 levels, in PySCF (6 atoms): 81 s on 4 vCPUs (AMD EPYC)."]}